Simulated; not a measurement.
{"formula": "P2S3", "space_group": "Pmn2_1", "property": "orbital make-up of the electronic states", "method": {"name": "r²SCAN+rVV10, with Löwdin's projections of the states", "program": "our DFT code", "known_error": "In our tests on 61 crystals, our DFT code and VASP agreed within 0.05 eV on a centre and 1 point on a share nine times in ten, but another choice of orbitals often changes a share by 10 to 60% of itself, and typically moves a centre by 0.1 eV, or by 0.3 for an early metal's d and 0.7 for a metal's p."}, "notes": ["Our DFT code projects the states on free atoms' orbitals, made orthogonal by Löwdin's method, and our own script averages over energy, so counts and shares are approximate.", "A shell's centre is the mean energy of the middle 80% of its filled states, over all its element's atoms, and its marks are the means around their 10% and 90% points. Its count includes its share of the bonds, so a formally empty shell has one too.", "Energies are from the valence-band top, and states are counted down to −17 eV. A shell may have gaps between its marks, so its centre is a mean and needn't be a level. Weight in a distant band can pull a mark far out, and the centre too.", "The shares of the highest filled and the lowest empty state are means over any states that are degenerate with them. Those within 0.3 eV can differ, since a flatter band nearby can outweigh that state.", "The rest of the states lies in shells that aren't named, such as most elements' outer s, or in no orbital, as between the atoms.", "The remaining notes are on the crystal's structure and ground state.", "The gap in r²SCAN+rVV10 is typically 20 to 30% too narrow, by our tests."], "structure": {"cell": {"a": 10.699, "b": 5.223, "c": 4.431}, "sites": [["P", "4b", 0.1432, 0.111, 0], ["S", "2a", 0, 0.9267, 0.2609], ["S", "4b", 0.2206, 0.7659, 0.8168]], "relaxed_in": "r²SCAN+rVV10", "starting_structure": "a calculated one from the Alexandria database"}, "values": {"filled_shells": {"P 3p": {"electrons_per_atom": 2.9, "centre_eV": null, "lower_mark_eV": null, "upper_mark_eV": -0.5}, "S 3p": {"electrons_per_atom": 4.3, "centre_eV": -2.87, "lower_mark_eV": -7.5, "upper_mark_eV": -0.4}}, "shares_within_0.3_eV_of_the_valence_band_top_percent": {"S 3p": 68, "P 3p": 21, "the rest": 11}, "shares_within_0.3_eV_of_the_conduction_band_bottom_percent": {"P 3p": 37, "S 3p": 36, "the rest": 27}, "shares_of_the_highest_filled_state_percent": {"S 3p": 62, "P 3p": 28, "the rest": 11}, "shares_of_the_lowest_empty_state_percent": {"P 3p": 37, "S 3p": 37, "the rest": 27}}, "ground_state": {"method": "r²SCAN+rVV10", "program": "our DFT code", "energy_above_hull_meV_per_atom": 43, "magnetic_order": "none"}, "notes_on_the_results": {"notes": ["Part of P 3p lies far down, among the s bands, which pull its lower mark down to −12.8 eV, and can pull its centre too, which comes out at −4.43 eV, so neither is given as a value.", "The remaining notes are on the crystal's structure and ground state.", "Another structure of this formula, one from the Materials Project in space group P2_1/c, made of separate P₄S₆ molecules, lies 33 meV per atom below the crystal."]}, "run_times": {"this_property": ["Our DFT code, r²SCAN+rVV10 single point with density of states (10 atoms, 90 k-points, 858-point k-mesh for the density of states): 19 s on 16 vCPUs (AMD EPYC)."]}}